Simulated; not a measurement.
{"formula": "HgIn2NpBr6", "space_group": "R3", "property": "band gap", "method": {"name": "HSE06, without phonons or spin–orbit coupling", "program": "dft", "known_error": "We have no test on such magnets, and in our tests on four magnetic dioxides of actinides HSE06 missed the measured gap by 0.3 eV on average."}, "notes": ["Whether the gap is direct is judged in the zone of the magnetic cell, which is twice as large as the crystal's primitive cell and folds its bands.", "Spin–orbit coupling, which is left out, splits a partly filled f shell, and may change this gap markedly.", "The remaining notes are on the crystal's structure and ground state.", "A partly filled 5f shell has several states in r²SCAN, and a calculation can end in one that is up to 0.1 eV per atom above the lowest, with another gap and another ranking of the magnetic orders.", "The ground state's moments on neptunium are the spins alone, without the orbital moments that spin–orbit coupling brings. The real moments on neptunium, and their order, may be quite different, or they may vanish.", "r²SCAN puts the filled 5f levels of neptunium too high and the empty ones too low, so the real gap may be much wider than r²SCAN's, as it was by 1.5 to 2 eV in our tests of three dioxides.", "r²SCAN+rVV10 can choose the wrong magnetic order, or give one to a crystal that really has none."], "caution": "The crystal's structure or ground state is in some doubt; see the notes after the results.", "structure": {"cell": {"a": 7.624, "c": 23.154}, "sites": [["Hg", "3a", 0, 0, 0], ["In", "3a", 0, 0, 0.1437], ["In", "3a", 0, 0, 0.6779], ["Np", "3a", 0, 0, 0.5053], ["Br", "9b", 0.0756, 0.3262, 0.4367], ["Br", "9b", 0.0809, 0.7412, 0.2412]], "relaxed_in": "r²SCAN+rVV10", "starting_structure": "a calculated one from the Alexandria database"}, "values": {"band_gap_eV": 1.5, "gap_type": "indirect", "least_direct_gap_eV": 1.54, "band_gap_with_spin_orbit_eV": null}, "ground_state": {"method": "r²SCAN+rVV10", "program": "dft", "energy_above_hull_meV_per_atom": 161, "band_gap_eV": 0.78, "band_gap_with_spin_orbit_eV": 0.76, "magnetic_order": "antiferromagnetic", "kind_of_order_is_decided_in_this_method": false}, "notes_on_the_results": {"notes": ["HSE06 with spin–orbit coupling isn't set up here for magnets. The change that the coupling makes in r²SCAN+rVV10 would leave a gap of 1.48 eV, but what it does to this partly filled shell there needn't hold in HSE06.", "The remaining notes are on the crystal's structure and ground state.", "The magnetic order is undecided, since the lowest states are too close to rank with confidence. The spins lie 7.6 Å or more apart and hardly couple, so they would be paramagnetic at all but the lowest temperatures.", "The gap depends on the order: in r²SCAN+rVV10 and on the same k-points, another state, with a net moment of 3.0 μB per formula unit, has a gap that is 0.06 eV narrower."]}, "run_times": {"this_property": ["HSE06 single point with band energies, 2 runs (20 atoms, 12 k-points, bands at 6 k-points, spin-polarised): 17 to 21 min each on 32 vCPUs (Intel Xeon).", "PBEsol+U single point, 2 runs (20 atoms, 4 k-points, spin-polarised): 28 s to 7.5 min each on 4 vCPUs (Intel Xeon).", "PBEsol+U search for the lowest filling of the orbitals (20 atoms, 4 k-points, spin-polarised, light settings): 7.3 min on 4 vCPUs (Intel Xeon).", "Together these used 22 vCPU-hours."]}}